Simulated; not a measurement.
{"formula": "Cu2AlBSe4", "space_group": "I-4", "property": "band gap", "method": {"name": "HSE06, without phonons or spin–orbit coupling, but for the values that name the coupling", "program": "dft", "known_error": "In our tests on 80 compounds of Cu or Ag, HSE06 missed the measured gap by 0.35 eV on average, and was usually too narrow."}, "structure": {"cell": {"a": 5.424, "c": 10.442}, "sites": [["Cu", "2a", 0, 0, 0], ["Cu", "2c", 0, 0.5, 0.25], ["Al", "2b", 0, 0, 0.5], ["B", "2d", 0, 0.5, 0.75], ["Se", "8g", 0.222, 0.2754, 0.8646]], "relaxed_in": "r²SCAN", "starting_structure": "a calculated one from the Open Quantum Materials Database"}, "values": {"band_gap_eV": 2.64, "gap_type": "direct", "valence_top_at": "Γ", "conduction_bottom_at": "Γ", "least_direct_gap_eV": 2.64, "band_gap_with_spin_orbit_eV": 2.61}, "ground_state": {"method": "r²SCAN", "program": "dft", "energy_above_hull_meV_per_atom": 35, "band_gap_eV": 1.83, "magnetic_order": "none"}, "notes_on_the_results": {"notes": ["The gap with spin–orbit coupling is HSE06's, less the 0.03 eV that the coupling takes from the gap in r²SCAN on this structure."]}, "run_times": {"this_property": ["HSE06 single point with band energies (8 atoms, 75 k-points, bands at 3 k-points): 45 s on 16 vCPUs (AMD EPYC).", "r²SCAN+SOC single point with band energies (8 atoms, 75 k-points, with a search for the band edges): 46 s on 16 vCPUs (AMD EPYC).", "Together these used 24 vCPU-minutes.", "Of these, the runs added for a study of the band edges with spin–orbit coupling used 12 vCPU-minutes."]}}